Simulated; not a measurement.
{"formula": "CsK2BO3", "space_group": "Pmmn", "property": "Bader charges", "method": {"name": "r²SCAN, with Bader's analysis of the density", "program": "our DFT code", "known_error": "In our tests on over 100 crystals, our DFT code's and VASP's mean charges of an element differed by 0.01 e in the median, and by about 0.3 e at most, in perchlorates, where our DFT code's match a calculation with all the electrons."}, "notes": ["A Bader charge is not an oxidation state: in a salt it's usually smaller, and in an alloy it also counts how the atoms share the space.", "Our own script averages the atoms' charges, and gives any maximum of the density on a bond between two like atoms of a non-metal or metalloid to those atoms.", "The remaining notes are on the crystal's structure and ground state.", "The gap in r²SCAN is typically 20 to 30% too narrow, by our tests."], "values": {"mean_charges_e": {"Cs": 0.83, "K": 0.82, "B": 2.37, "O": -1.62}, "mean_basin_volumes_Å3": {"Cs": 35.1, "K": 18.6, "B": 1.7, "O": 18.0}}, "structure": {"origin_choice": 2, "cell": {"a": 6.128, "b": 6.764, "c": 6.175}, "sites": [["Cs", "2a", 0.25, 0.25, 0.0913], ["K", "4e", 0.25, 0.5198, 0.6276], ["B", "2b", 0.25, 0.75, 0.1955], ["O", "2b", 0.25, 0.75, 0.9713], ["O", "4f", 0.5541, 0.25, 0.6883]], "relaxed_in": "r²SCAN", "starting_structure": "a calculated one, made by putting other elements into a structure from the Materials Project or the Crystallography Open Database and relaxing it with the learned potential PET-OMat"}, "ground_state": {"method": "r²SCAN", "program": "our DFT code", "energy_above_hull_meV_per_atom": 0, "magnetic_order": "none"}, "run_times": {"this_property": ["Our DFT code, r²SCAN single point with Bader charges (14 atoms, 150 k-points): 13 s on 4 vCPUs (AMD EPYC)."]}}